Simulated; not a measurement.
{"formula": "HgRh2Se4", "space_group": "Fd-3m", "property": "point defect", "of": {"defect": "F on Se's site"}, "method": {"name": "HSE06 supercell at one k-point, with the atoms held where r²SCAN left them after a search in PBEsol, and corrected for its size", "program": "VASP 6.6.1, with our DFT code for the band gap and the permittivities, and pydefect 0.10.1 for the correction"}, "notes": ["Charges from +1 to −1 were calculated, in a supercell of 56 atoms whose images lie 10.7 Å apart. There, at one mean-value k-point, away from Γ, VASP relaxed eleven defect structures with PBEsol, and then, with r²SCAN, the best at each charge that the defect held. A relaxation stops, often at its first step in the second functional, once it is predicted to gain under 4 meV more in the first or 8 meV in the second, and that gain is counted. One that runs out of steps may have up to 50 meV left. The size correction (after Kumagai and Oba) uses a static permittivity of 19.0, from our DFT code's perturbation theory with r²SCAN. That functional gives this crystal a direct gap of only 0.50 eV, so the permittivity is a rough one, from a coarse k-mesh that avoids the points of high symmetry.", "Only the nearest neighbours are listed, so longer bonds may be left out."], "caution": "Some of these results are doubtful; see the notes after them.", "structure": {"origin_choice": 2, "cell": {"a": 10.717}, "sites": [["Hg", "8a", 0.125, 0.125, 0.125], ["Rh", "16d", 0.5, 0.5, 0.5], ["Se", "32e", 0.268, 0.268, 0.268]], "relaxed_in": "r²SCAN", "starting_structure": "a calculated one, made by putting other elements into a structure from the Materials Project or the Crystallography Open Database and relaxing it with the learned potential PET-OMat"}, "values": {"host_band_gap_eV": 0.95}, "ground_state": {"method": "r²SCAN", "program": "our DFT code", "energy_above_hull_meV_per_atom": 2, "magnetic_order": "none"}, "notes_on_the_results": {"notes": ["VASP then ran HSE06 on four of the defect's structures and on the perfect cell, with the atoms held. Those are the states that were stable in r²SCAN or might become so, and the hybrid hasn't tested any other charge. The valence-band top is the perfect cell's highest level, moved by r²SCAN's step from its k-point to the true top, and the gap of 1.0 eV is HSE06's by our DFT code. These values leave out spin–orbit coupling, which narrows the ground state's gap by 0.09 eV.", "A carrier is widely spread in the hybrid. In so small a cell its exchange with itself and the size correction then make its level too deep, so that isn't settled.", "As the Fermi level rises through the gap, the defect's charge seems to go from +1 to 0, then −1. (+1/0) isn't settled, and came out 0.85 eV above the valence-band top and 0.10 eV below the conduction-band bottom. (0/−1) isn't settled, and came out 0.95 eV above the valence-band top and 0.00 eV below the conduction-band bottom.", "Counting from the valence-band top, the study from r²SCAN's energies, in the same gap, has (+1/0) shallow, about 0.011 eV from the conduction-band bottom by a hydrogen-like model.", "At a charge of +1, it has 3 Rh at 2.37 Å, where Se had 3 Rh at 2.50 Å and 1 Hg at 2.65 Å (of which 1 Hg is now 3.19 Å away). At a charge of 0, with one unpaired electron and 60% of the atoms' spin on five Rh and one Hg, it has 3 Rh at 2.40 to 2.43 Å and 1 Hg at 2.69 Å, where Se had 3 Rh at 2.50 Å and 1 Hg at 2.65 Å. At a charge of −1, it has 3 Rh at 2.38 to 2.42 Å and 1 Hg at 2.48 Å, where Se had 3 Rh at 2.50 Å and 1 Hg at 2.65 Å.", "At a charge of 0 and −1 a carrier has a wide orbital, which in so small a cell gains up to 0.11 eV too much by exchange with itself, so it may be bound that much less.", "The remaining notes are on the crystal's structure and ground state.", "In r²SCAN, a gap as narrow as this crystal's is often half the real one, or less."], "on_the_method": {"known_error": "Twenty donors' levels were 0.13 eV from measured ones on average, but the eight deeper than 0.1 eV were 0.3 off and the worst 1.2."}}, "run_times": {"this_property": ["Our DFT code, r²SCAN single point (14 atoms, 3×3×3 k-mesh): 9 s on 4 vCPUs (Intel Xeon).", "Our DFT code, HSE06 single point with band energies (14 atoms, 4×4×4 k-mesh, bands at 2 k-points): 2.0 min on 16 vCPUs (Intel Xeon).", "Our DFT code, HSE06 single point (14 atoms, 4×4×4 k-mesh): 22 s on 16 vCPUs (AMD EPYC).", "Our DFT code, r²SCAN single point with band energies (14 atoms, 4×4×4 k-mesh, bands at 4 k-points): 17 s on 4 vCPUs (Intel Xeon).", "Our DFT code, r²SCAN DFPT permittivity and Born charges with their ground state (14 atoms, 3×3×3 k-mesh): 8.6 min on 4 vCPUs (Intel Xeon).", "Our DFT code, r²SCAN DFPT Γ-point phonons with their ground state (14 atoms, 3×3×3 k-mesh): 14 min on 16 vCPUs (Intel Xeon).", "pydefect, finite-size charge corrections, 12 runs: 2 to 3 s each on 4 vCPUs, summing to 26 s.", "Its runs, timed or not, include those on the perfect crystal, and the semilocal search for the defect's structures."]}}